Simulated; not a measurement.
{"formula": "RuAsTe", "space_group": "P2_1/c", "property": "orbital make-up of the electronic states", "method": {"name": "r²SCAN, with Löwdin's projections of the states", "program": "our DFT code", "known_error": "In our tests on 61 crystals, our DFT code and VASP agreed within 0.05 eV on a centre and 1 point on a share nine times in ten, but another choice of orbitals often changes a share by 10 to 60% of itself, and typically moves a centre by 0.1 eV, or by 0.3 for an early metal's d and 0.7 for a metal's p."}, "notes": ["Our DFT code projects the states on free atoms' orbitals, made orthogonal by Löwdin's method, and our own script averages over energy, so counts and shares are approximate.", "A shell's centre is the mean energy of the middle 80% of its filled states, over all its element's atoms, and its marks are the means around their 10% and 90% points. Its count includes its share of the bonds, so a formally empty shell has one too.", "Energies are from the valence-band top, and states are counted down to −12 eV, or −17 for As 4s, As 4p, Te 5s and Te 5p. A shell may have gaps between its marks, so its centre is a mean and needn't be a level. Weight in a distant band can pull a mark far out, and the centre too.", "The shares of the highest filled and the lowest empty state are means over any states that are degenerate with them. Those within 0.3 eV can differ, since a flatter band nearby can outweigh that state.", "The rest of the states lies in shells that aren't named, such as most elements' outer s, or in no orbital, as between the atoms. Most metals' empty p shells aren't projected on, so their neighbours' counts and shares take in part of that weight.", "These states are calculated without spin–orbit coupling, which would split Te 5p.", "The remaining notes are on the crystal's structure and ground state.", "A crystal with this formula and space group has been made, but this one began from another, predicted structure, and needn't have the same arrangement of atoms."], "caution": "The crystal's structure or ground state is in some doubt; see the notes after the results.", "values": {"filled_shells": {"Ru 4d": {"electrons_per_atom": 7.4, "centre_eV": -2.53, "lower_mark_eV": -5.2, "upper_mark_eV": -1.0}, "As 4s": {"electrons_per_atom": 1.7, "centre_eV": -11.06, "lower_mark_eV": -13.1, "upper_mark_eV": -7.1}, "As 4p": {"electrons_per_atom": 3.4, "centre_eV": -3.43, "lower_mark_eV": -6.7, "upper_mark_eV": -1.1}, "Te 5s": {"electrons_per_atom": 1.7, "centre_eV": -12.22, "lower_mark_eV": -13.6, "upper_mark_eV": -7.6}, "Te 5p": {"electrons_per_atom": 3.9, "centre_eV": -4.17, "lower_mark_eV": -6.9, "upper_mark_eV": -1.4}}, "shares_within_0.3_eV_of_the_valence_band_top_percent": {"Ru 4d": 50, "As 4p": 26, "Te 5p": 17, "Te 5s": 1, "As 4s": 1, "the rest": 5}, "shares_within_0.3_eV_of_the_conduction_band_bottom_percent": {"Ru 4d": 59, "Te 5p": 28, "As 4p": 7, "As 4s": 2, "Te 5s": 1, "the rest": 3}, "shares_of_the_highest_filled_state_percent": {"Ru 4d": 44, "As 4p": 28, "Te 5p": 22, "Te 5s": 1, "the rest": 5}, "shares_of_the_lowest_empty_state_percent": {"Ru 4d": 63, "Te 5p": 29, "As 4p": 4, "the rest": 4}}, "structure": {"cell": {"a": 6.357, "b": 6.332, "c": 6.471, "beta": 113.44}, "sites": [["Ru", "4e", 0.2361, 0.0077, 0.2115], ["As", "4e", 0.3585, 0.1365, 0.6153], ["Te", "4e", 0.1629, 0.6283, 0.3144]], "relaxed_in": "r²SCAN", "starting_structure": "a guess, made by putting other elements into a known structure and scaling its cell"}, "ground_state": {"method": "r²SCAN", "program": "our DFT code", "energy_above_hull_meV_per_atom": 136, "magnetic_order": "none"}, "notes_on_the_results": {"notes": ["The remaining notes are on the crystal's structure and ground state.", "The crystal lies 136 meV per atom above another structure of this formula, one from the Materials Project in space group P2_1/c too but with its atoms arranged differently.", "In r²SCAN, a gap as narrow as this crystal's is often half the real one, or less."]}, "run_times": {"this_property": ["Our DFT code, r²SCAN single point with density of states (12 atoms, 5×5×5 k-mesh, 900-point k-mesh for the density of states): 46 s on 16 vCPUs (AMD EPYC)."]}}